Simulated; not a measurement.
{"formula": "MnAl5", "space_group": "Pmma", "property": "Bader charges", "method": {"name": "r²SCAN, with Bader's analysis of the density", "program": "our DFT code", "known_error": "In our tests on over 100 crystals, our DFT code's and VASP's mean charges of an element differed by 0.01 e in the median, and by about 0.3 e at most, in perchlorates, where our DFT code's match a calculation with all the electrons."}, "notes": ["Sites are numbered by element in the order of the structure's list, and are given only where an element's atoms differ by 0.05 e or more.", "A range is over the atoms of one site, which the magnetic order or its distortion makes unlike.", "A Bader charge is not an oxidation state: in a salt it's usually smaller, and in an alloy it also counts how the atoms share the space.", "Our own script averages the atoms' charges, and gives any maximum of the density on a bond between two like atoms of a non-metal or metalloid to those atoms.", "Electrons between the atoms, as in an electride, count as an atom's unless the density has a maximum there.", "The remaining notes are on the crystal's structure and ground state.", "r²SCAN can give a metal moments that are too large, or that the real one lacks, and can choose the wrong order."], "caution": "The crystal's structure or ground state is in some doubt; see the notes after the results.", "values": {"mean_charges_e": {"Mn": -1.65, "Al": 0.33}, "charges_of_unlike_sites_e": {"Al1": {"from": 0.55, "to": 0.63}, "Al2": 0.28, "Al3": 0.12, "Al4": 0.32}, "mean_basin_volumes_Å3": {"Mn": 20.1, "Al": 14.3}}, "structure": {"cell": {"a": 8.575, "b": 2.938, "c": 7.29}, "sites": [["Mn", "2e", 0.25, 0, 0.1801], ["Al", "2a", 0, 0, 0], ["Al", "2e", 0.25, 0, 0.5402], ["Al", "2f", 0.25, 0.5, 0.8737], ["Al", "4j", 0.0311, 0.5, 0.3221]], "relaxed_in": "r²SCAN", "starting_structure": "a calculated one from the Alexandria database"}, "ground_state": {"method": "r²SCAN", "program": "our DFT code", "energy_above_hull_meV_per_atom": 86, "magnetic_order": "antiferromagnetic"}, "notes_on_the_results": {"notes": ["The remaining notes are on the crystal's structure and ground state.", "In its magnetic order, a distortion shifts atoms by up to 0.01 Å, which is averaged out in the structure that is given."]}, "run_times": {"this_property": ["Our DFT code, r²SCAN single point with Bader charges (24 atoms, 288 k-points, spin-polarised): 1.7 min on 16 vCPUs (Intel Xeon)."]}}